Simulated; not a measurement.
{"formula": "La2MgNi2", "space_group": "P4/mbm", "property": "Bader charges", "method": {"name": "r²SCAN, with Bader's analysis of the density", "program": "our DFT code", "known_error": "In our tests on over 100 crystals, our DFT code's and VASP's mean charges of an element differed by 0.01 e in the median, and by about 0.3 e at most, in perchlorates, where our DFT code's match a calculation with all the electrons."}, "notes": ["A Bader charge is not an oxidation state: in a salt it's usually smaller, and in an alloy it also counts how the atoms share the space.", "Our own script averages the atoms' charges, and gives any maximum of the density on a bond between two like atoms of a non-metal or metalloid to those atoms.", "Electrons between the atoms, as in an electride, count as an atom's unless the density has a maximum there."], "caution": "The crystal's structure or ground state is in some doubt; see the notes after the results.", "values": {"mean_charges_e": {"La": 1.11, "Mg": 0.72, "Ni": -1.47}, "mean_basin_volumes_Å3": {"La": 24.2, "Mg": 15.2, "Ni": 24.8}}, "structure": {"cell": {"a": 7.632, "c": 3.889}, "sites": [["La", "4g", 0.1731, 0.6731, 0], ["Mg", "2b", 0, 0, 0.5], ["Ni", "4h", 0.3805, 0.8805, 0.5]], "relaxed_in": "r²SCAN", "starting_structure": "a calculated one from the Materials Project"}, "ground_state": {"method": "r²SCAN", "program": "our DFT code", "energy_above_hull_meV_per_atom": 0, "magnetic_order": "none"}, "notes_on_the_results": {"notes": ["The remaining notes are on the crystal's structure and ground state.", "Learned potentials relaxed some other structures of this formula and put them higher, and DFT didn't calculate them, so one may still be lower."]}, "run_times": {"this_property": ["Our DFT code, r²SCAN single point with Bader charges (10 atoms, 400 k-points): 33 s on 4 vCPUs (Intel Xeon)."]}}